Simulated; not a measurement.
{"formula": "Sc2GeTe", "space_group": "R3m", "property": "orbital make-up of the electronic states", "method": {"name": "r²SCAN, with Löwdin's projections of the states", "program": "our DFT code", "known_error": "In our tests on 61 crystals, our DFT code and VASP agreed within 0.05 eV on a centre and 1 point on a share nine times in ten, but another choice of orbitals often changes a share by 10 to 60% of itself, and typically moves a centre by 0.1 eV, or by 0.3 for an early metal's d and 0.7 for a metal's p."}, "notes": ["Our DFT code projects the states on free atoms' orbitals, made orthogonal by Löwdin's method, and our own script averages over energy, so counts and shares are approximate.", "A shell's centre is the mean energy of the middle 80% of its filled states, over all its element's atoms, and its marks are the means around their 10% and 90% points. Its count includes its share of the bonds, so a formally empty shell has one too.", "Energies are from the Fermi level, and states are counted down to −17 eV. A shell may have gaps between its marks, so its centre is a mean and needn't be a level. Weight in a distant band can pull a mark far out, and the centre too.", "Densities of states are of both spins, and are converged to about 5%, except beside narrow peaks and in dips. Those at the Fermi level are averaged over about 0.1 eV, so beside a steep edge they take in its tail.", "The rest of the states lies in shells that aren't named, such as most elements' outer s, or in no orbital, as between the atoms. Most metals' empty p shells aren't projected on, so their neighbours' counts and shares take in part of that weight.", "The d shell of Sc is wide enough to take in part of the neighbours' states, so its weight in the filled states and at the Fermi level can be too high.", "These states are calculated without spin–orbit coupling, which would split Te 5p."], "caution": "The crystal's structure or ground state is in some doubt; see the notes after the results.", "structure": {"cell": {"a": 4.006, "c": 20.411}, "sites": [["Sc", "3a", 0, 0, 0], ["Sc", "3a", 0, 0, 0.191], ["Ge", "3a", 0, 0, 0.5931], ["Te", "3a", 0, 0, 0.7634]], "relaxed_in": "r²SCAN", "starting_structure": "a calculated one from the Alexandria database"}, "values": {"filled_shells": {"Sc 3d": {"electrons_per_atom": 1.8, "centre_eV": -1.99, "lower_mark_eV": -6.2, "upper_mark_eV": -0.6}, "Ge 4s": {"electrons_per_atom": 1.5, "centre_eV": -8.2, "lower_mark_eV": -8.8, "upper_mark_eV": -6.6}, "Ge 4p": {"electrons_per_atom": 3.4, "centre_eV": -1.78, "lower_mark_eV": -3.8, "upper_mark_eV": -0.7}, "Te 5s": {"electrons_per_atom": 1.7, "centre_eV": -11.81, "lower_mark_eV": -12.3, "upper_mark_eV": -10.3}, "Te 5p": {"electrons_per_atom": 4.7, "centre_eV": -3.42, "lower_mark_eV": -4.8, "upper_mark_eV": -1.7}}, "states_at_the_fermi_level_per_eV_per_atom": 0.16, "mean_states_per_eV_per_atom_in_ranges_from_the_fermi_level": {"−1.5 to 0 eV": 0.61, "−0.3 to 0 eV": 0.14, "0 to 0.3 eV": 0.25, "0 to 1.5 eV": 0.45}, "shares_at_the_fermi_level_percent": {"Sc 3d": 72, "Ge 4p": 12, "Te 5p": 10, "the rest": 6}, "states_at_the_fermi_level_per_eV_per_atom_of_its_element": {"Sc 3d": 0.23, "Ge 4s": 0.001, "Ge 4p": 0.078, "Te 5s": 0.001, "Te 5p": 0.064}}, "ground_state": {"method": "r²SCAN", "program": "our DFT code", "energy_above_hull_meV_per_atom": 95, "magnetic_order": "none"}, "notes_on_the_results": {"notes": ["Within 1.5 eV of the Fermi level the density of states, per eV and atom and averaged over about 0.1 eV, is highest (1.43) at −0.85 eV. It stays above half of that from −1.08 to −0.63 eV. Within 1.5 eV of the Fermi level it is lowest (0.13) at +1.15 eV.", "The remaining notes are on the crystal's structure and ground state.", "The crystal lies 95 meV per atom above another structure of this formula, one built by analogy with a form of Sc₂CTe, in space group P6_3/mmc."]}, "run_times": {"this_property": ["Our DFT code, r²SCAN single point with density of states (4 atoms, 10×10×10 k-mesh, 19×19×19 k-mesh for the density of states): 13 s on 16 vCPUs (AMD EPYC)."]}}